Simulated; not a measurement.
{"formula": "LaPt3B", "space_group": "P4mm", "property": "Bader charges", "method": {"name": "r²SCAN, with Bader's analysis of the density", "program": "our DFT code", "known_error": "In our tests on over 100 crystals, our DFT code's and VASP's mean charges of an element differed by 0.01 e in the median, and by about 0.3 e at most, in perchlorates, where our DFT code's match a calculation with all the electrons."}, "notes": ["Sites are numbered by element in the order of the structure's list, and are given only where an element's atoms differ by 0.05 e or more.", "A Bader charge is not an oxidation state: in a salt it's usually smaller, and in an alloy it also counts how the atoms share the space.", "Our own script averages the atoms' charges, and gives any maximum of the density on a bond between two like atoms of a non-metal or metalloid to those atoms.", "Electrons between the atoms, as in an electride, count as an atom's unless the density has a maximum there.", "The values leave out spin–orbit coupling."], "structure": {"cell": {"a": 4.041, "c": 5.135}, "sites": [["La", "1a", 0, 0, 0], ["Pt", "1b", 0.5, 0.5, 0.1134], ["Pt", "2c", 0.5, 0, 0.5155], ["B", "1b", 0.5, 0.5, 0.6993]], "relaxed_in": "r²SCAN", "starting_structure": "a calculated one from the Open Quantum Materials Database"}, "values": {"mean_charges_e": {"La": 1.7, "Pt": -0.67, "B": 0.3}, "charges_of_unlike_sites_e": {"Pt1": -0.87, "Pt2": -0.57}, "mean_basin_volumes_Å3": {"La": 18.1, "Pt": 19.6, "B": 7.1}}, "ground_state": {"method": "r²SCAN", "program": "our DFT code", "energy_above_hull_meV_per_atom": 0, "magnetic_order": "none"}, "run_times": {"this_property": ["Our DFT code, r²SCAN single point with Bader charges (5 atoms, 1,008 k-points): 20 s on 4 vCPUs (AMD EPYC)."]}}